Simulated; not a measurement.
{"formula": "Rb2TlCrBr6", "space_group": "P2_1/c", "property": "relaxed structure and formation energy", "method": {"name": "r²SCAN+U+rVV10 (U = 1 eV on Cr)", "program": "our DFT code", "known_error": "On oxides and halides with a U in our tests, it missed measured formation enthalpies by 0.03 eV per atom and volumes by 2% on average. Its competing phases and elements may have used any of our builds. Put on one zero, their energies agreed within 0.13 meV per atom in nine of ten, but about one magnetic run in fifty ended in another state."}, "notes": ["A learned potential took the relaxation's first steps, and DFT finished it. No distortion of lower symmetry was looked for, except any that an order of spins or orbitals brings, so the crystal may be unstable against one.", "The values with spin–orbit coupling rest on a further run, with no atom moved and the spins started along c. All the others leave it out. In our tests on six compounds, our DFT code and VASP differed by 0.01 eV per atom on average in the coupling's effect on the formation energy.", "The hull is built from a list of measured and predicted phases of these elements, in the same method. Most of those were relaxed by a learned potential and then loosely by DFT, which in a few left the potential's cell as it was.", "The energies of the metals with a U, and of O₂, F₂ and Cl₂, each have a shift that is fitted to measured formation enthalpies.", "A label such as Br1 counts that element's sites, in the structure's order.", "The formation energy is relative to bcc Rb, hcp Tl, Cr's fitted energy and solid Br₂.", "Our list of phases has no other structure of this formula, so none was compared.", "Its gap is called direct or indirect in the zone of the magnetic cell, which is twice as large as the crystal's primitive cell and folds its bands.", "In our tests on five chlorides and bromides, the gap in r²SCAN with a U was up to 1.5 eV too narrow.", "r²SCAN+U+rVV10 can choose the wrong magnetic order, or give one to a crystal that really has none."], "values": {"formation_energy_eV_per_atom": -1.386, "energy_above_hull_meV_per_atom": 29, "band_gap_eV": 1.88, "gap_is_direct": false, "least_direct_gap_eV": 1.91, "density_g_per_cm3": 4.51, "volume_Å3_per_atom": 33.42, "magnetic_order": "antiferromagnetic", "kind_of_order_is_decided_in_this_method": true, "net_moment_μB_per_formula_unit": 0.0, "formation_energy_with_spin_orbit_eV_per_atom": -1.368, "band_gap_with_spin_orbit_eV": 1.8, "dimensions_of_bonding": 3, "is_polar": false, "nearest_neighbours_Å": {"Cr–Br": 2.52, "Tl–Br": 3.14, "Rb–Br": 3.39}, "neighbours": {"Rb": "9 Br at 3.39 to 4.21 Å [1 more Br at 4.81 Å]", "Tl": "6 Br (2 at 3.14, 2 at 3.15 and 2 at 3.19 Å) [TlBr₆ octahedron, angles 86 to 94°]", "Cr": "6 Br (2 at 2.52, 2 at 2.53 and 2 at 2.54 Å) [CrBr₆ octahedron]", "Br1": "1 Cr at 2.52 Å, 1 Tl at 3.14 Å and 3 Rb (1 at 3.43, 1 at 3.46 and 1 at 4.21 Å)", "Br2": "1 Cr at 2.53 Å, 1 Tl at 3.19 Å and 3 Rb (1 at 3.39, 1 at 3.63 and 1 at 3.78 Å)", "Br3": "1 Cr at 2.54 Å, 1 Tl at 3.15 Å and 3 Rb (1 at 3.52, 1 at 3.68 and 1 at 3.69 Å)"}, "lowest_mixture_of_other_formulas": [{"formula": "Rb3Cr2Br9", "space_group": "P6_3/mmc", "share_of_atoms": 0.7, "formation_energy_eV_per_atom": -1.465, "structure_is_by_analogy": true}, {"formula": "TlBr", "space_group": "Pm-3m", "share_of_atoms": 0.2, "formation_energy_eV_per_atom": -0.954, "structure_is_from": "the Materials Project"}, {"formula": "RbBr", "space_group": "Pm-3m", "share_of_atoms": 0.1, "formation_energy_eV_per_atom": -1.985, "structure_is_from": "the Materials Project"}], "energy_above_that_mixture_meV_per_atom": 29}, "structure": {"cell": {"a": 7.507, "b": 8.051, "c": 13.411, "beta": 124.46}, "sites": [["Rb", "4e", 0.2829, 0.0763, 0.754], ["Tl", "2a", 0, 0, 0], ["Cr", "2d", 0.5, 0, 0.5], ["Br", "4e", 0.1987, 0.0111, 0.2779], ["Br", "4e", 0.2563, 0.6643, 0.0381], ["Br", "4e", 0.3737, 0.2294, 0.0374]], "relaxed_in": "r²SCAN+U+rVV10 (U = 1 eV on Cr)", "before_relaxation": {"source": "a calculated one from the Alexandria database", "space_group": "P2_1/c", "cell": {"a": 7.831, "b": 8.114, "c": 13.678, "beta": 124.6}, "sites": [["Rb", "4e", 0.2723, 0.0673, 0.753], ["Tl", "2a", 0, 0, 0], ["Cr", "2d", 0.5, 0, 0.5], ["Br", "4e", 0.2019, 0.0133, 0.2817], ["Br", "4e", 0.2748, 0.6708, 0.0413], ["Br", "4e", 0.3731, 0.2357, 0.0401]]}}, "notes_on_the_results": {"notes": ["Through its 6 Br, Tl shares corners with 6 Cr. Through its 6 Br, Cr shares corners with 6 Tl. That count leaves out Rb.", "The RbBr in the mixture lies 3 meV per atom below its usual form, which is in space group Fm-3m (COD 9009737).", "Occupations of the d shells' natural orbitals, out of 1 for each spin, with U = 1 eV on Cr: Cr, majority 0.99 × 3, 0.43 × 2 and minority 0.25, 0.24, 0.07 × 3."]}, "run_times": {"relaxation_and_ground_state": ["The learned potential PET-OMat, first guess at the structure, which DFT may not use (20 atoms): 13 s on 4 vCPUs (AMD EPYC).", "Our DFT code, r²SCAN+U+rVV10 single point, 9 runs (spin-polarised): from 8 s (20 atoms, 18 k-points, light settings) to 26 s (40 atoms, 8 k-points, light settings) on 16 vCPUs (Intel Xeon), summing to 2.4 min.", "Our DFT code, r²SCAN+U+rVV10 single point (20 atoms, 18 k-points, light settings): 29 s on 4 vCPUs (Intel Xeon).", "Our DFT code, r²SCAN+U+rVV10 relaxation, 4 runs (spin-polarised): from 24 s (20 atoms, 18 k-points, 6 steps) to 61 s (40 atoms, 32 k-points, 4 steps) on 16 vCPUs, summing to 2.8 min.", "Our DFT code, r²SCAN+U+rVV10 single point with band energies, 5 runs (40 atoms, spin-polarised): from 48 s (9 k-points, bands at 11 k-points) to 2.1 min (32 k-points, bands at 34 k-points) on 16 vCPUs (Intel Xeon), summing to 7.8 min.", "Our DFT code, r²SCAN+U+rVV10+SOC single point with band energies (40 atoms, 9 k-points, bands at 11 k-points): 1.9 min on 16 vCPUs (Intel Xeon).", "Together these used 4.0 vCPU-hours."]}}